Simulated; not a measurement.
{"formula": "Sr2MgAg2", "space_group": "P4/mbm", "property": "plasma frequency and Fermi velocity", "method": {"name": "r²SCAN", "program": "The DFT code and BoltzTraP2 26.3.1", "known_error": "In our tests on 28 metals, its plasma frequencies missed the measured ones by 13% in the median and were mostly too high, most of all in the magnets Fe and FeSn, at 1.7 and 2.6 times the measured."}, "notes": ["BoltzTraP2 interpolated the bands from 1179 irreducible k-points. The sums over the Fermi surface are at 300 K, without spin–orbit coupling. The plasma frequency is Drude's, unscreened. All electrons are taken to have one mean free path λ, which isn't calculated. Correlations that make electrons heavier are left out."], "structure": {"cell": {"a": 8.141, "c": 4.491}, "sites": [["Sr", "4g", 0.1757, 0.6757, 0], ["Mg", "2b", 0, 0, 0.5], ["Ag", "4h", 0.376, 0.876, 0.5]], "relaxed_in": "r²SCAN", "starting_structure": "a calculated one from the Alexandria database"}, "values": {"plasma_frequency_eV": 4.27, "rms_fermi_velocity_1e5_m_per_s": 5.89, "resistivity_times_mean_free_path_1e-16_ohm_m2": 17.4, "lowest_plasma_frequency_eV": 3.93, "highest_plasma_frequency_eV": 4.43, "resistivity_times_mean_free_path_along_best_axis_1e-16_ohm_m2": 16.4, "resistivity_times_mean_free_path_along_worst_axis_1e-16_ohm_m2": 19.6}, "ground_state": {"method": "r²SCAN", "program": "dft", "energy_above_hull_meV_per_atom": 30, "magnetic_order": "none"}, "notes_on_the_results": {"notes": ["The plasma frequency is 4.43 eV in the ab plane and 3.93 along c, with a root mean square of 4.27. On their own k-mesh, these sums have 0.60 states per eV and atom at the Fermi level.", "The resistivity times λ is 16.4 × 10⁻¹⁶ Ω m² in the ab plane and 19.6 along c, with a harmonic mean of 17.4.", "The remaining notes are on the crystal's structure and ground state.", "Another structure of this formula, one from Alexandria in space group C2/m, lies 15 meV per atom below the crystal."]}, "run_times": {"this_property": ["r²SCAN single point with band energies (10 atoms, 160 k-points, bands at 36 k-points): 37 s on 4 vCPUs (Intel Xeon).", "r²SCAN single point with band energies, 8 runs (10 atoms, 160 k-points): from 13 s (bands at 320 k-points) to 45 s (bands at 1,179 k-points) on 16 vCPUs, summing to 3.0 min.", "BoltzTraP2, band interpolation and Boltzmann transport, 5 runs (10 atoms): from 5 s (7 bands, 36 irreducible k-points) to 16 s (8 bands, 1,179 irreducible k-points) on 4 vCPUs (AMD EPYC), summing to 43 s.", "Together these used 54 vCPU-minutes."]}}